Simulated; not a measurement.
{"formula": "EuCoO3", "space_group": "Pnma", "property": "magnetic ground state among collinear orders", "method": {"name": "r²SCAN+U (U = 2.3 eV on Co)", "program": "dft", "known_error": "On oxides and halides with a U in our tests, it told rightly whether a magnet has a net moment or is an antiferromagnet in 158 of 184, missed measured ordered moments by 0.3 μB on average, and gave an order to 10 of 11 that really have none. Its competing phases and elements may have used any of our builds. Put on one zero, their energies agreed within 0.13 meV per atom in nine of ten, but about one magnetic run in fifty ended in another state."}, "notes": ["The moments are spins alone, and a site's is that within a sphere whose radius is about 0.4 of its atom's shortest bond.", "A label such as O1 counts that element's sites, in the structure's order.", "r²SCAN puts Eu's filled 4f levels too high, which narrows the gap of a compound of divalent Eu or closes it, and its volume can be 5% too small. It also binds trivalent Eu too weakly, by about 0.6 eV for each Eu atom beyond its usual error, in our test against measurement.", "Beside the open 4f shell of trivalent Ce, Eu or Yb, the gap in r²SCAN+U usually opens at the 4f levels, and was 4 to 8 times too narrow in our tests on five oxides."], "caution": "Some of these results are doubtful; see the notes after them.", "values": {"magnetic_order": "ferromagnetic", "kind_of_order_is_decided_in_this_method": true, "net_moment_μB_per_formula_unit": 6.0, "magnetisation_T": 1.32, "site_moments_μB": {"Eu": 5.99, "O1": -0.07, "O2": -0.07}, "list_of_orders": [{"order": "parallel spins", "energy_meV_per_magnetic_atom": 0}, {"order": "spins opposed in none of the Eu–Eu pairs at 3.71 Å, half at 3.80 Å, half at 5.13 Å, none at 5.28 Å and none at 5.31 Å", "energy_meV_per_magnetic_atom": 0.4}, {"order": "spins opposed in half of the Eu–Eu pairs at 3.71 Å, half at 3.80 Å, none at 5.13 Å, none at 5.28 Å and all at 5.31 Å", "energy_meV_per_magnetic_atom": 2.2}, {"order": "spins opposed in 1/4 of the Eu–Eu pairs at 3.71 Å, half at 3.80 Å, half at 5.13 Å, half at 5.28 Å and half at 5.31 Å", "energy_meV_per_magnetic_atom": 2.4}]}, "structure": {"cell": {"a": 5.31, "b": 7.557, "c": 5.286}, "sites": [["Eu", "4c", 0.0386, 0.25, 0.4958], ["Co", "4a", 0, 0, 0], ["O", "4c", -0.012, 0.25, 0.93], ["O", "8d", 0.2012, 0.5354, 0.7007]], "relaxed_in": "r²SCAN+U (U = 2.3 eV on Co)", "starting_structure": "a calculated one from the Open Quantum Materials Database"}, "ground_state": {"method": "r²SCAN+U", "program": "dft", "energy_above_hull_meV_per_atom": 5}, "notes_on_the_results": {"notes": ["By their coarse meshes of k-points, the list's energies can be several meV off.", "Its Eu has a moment of about 6 μB, which marks it as trivalent, or nearly so. The real trivalent ion has no moment in its ground state, since its orbital moment, which is left out here, cancels its spin. r²SCAN+U also puts its one empty majority-spin 4f level at or just above the Fermi level, which closes any real gap or makes it far too narrow.", "The pairs that O bridges at over 140° are Eu–O–Eu at 5.13 to 5.31 Å (161 to 168°).", "This is the lowest state found from 20 collinear starts. The list's distances and energies, per Eu, are from rougher runs with fewer k-points, on the structure relaxed from parallel spins. With the two compared states relaxed and with the full k-points, the best other state lies 7.4 meV per Eu higher. The list leaves out further states, from +2.9 up.", "A run that starts from free atoms' orbitals, with high parallel spins, ends instead in a metal. That lies 66 meV per atom above the lowest state that a search of the orbitals finds, with both on a starting guess that a learned potential had relaxed and DFT hadn't."]}}